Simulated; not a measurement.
{"formula": "NbMo3Ga2C2", "space_group": "P3m1", "property": "orbital make-up of the electronic states", "method": {"name": "r²SCAN, with Löwdin's projections of the states", "program": "our DFT code", "known_error": "In our tests on 61 crystals, our DFT code and VASP agreed within 0.05 eV on a centre and 1 point on a share nine times in ten, but another choice of orbitals often changes a share by 10 to 60% of itself, and typically moves a centre by 0.1 eV, or by 0.3 for an early metal's d and 0.7 for a metal's p."}, "notes": ["Our DFT code projects the states on free atoms' orbitals, made orthogonal by Löwdin's method, and our own script averages over energy, so counts and shares are approximate.", "A shell's centre is the mean energy of the middle 80% of its filled states, over all its element's atoms, and its marks are the means around their 10% and 90% points. Its count includes its share of the bonds, so a formally empty shell has one too.", "Energies are from the Fermi level, and states are counted down to −17 eV. A shell may have gaps between its marks, so its centre is a mean and needn't be a level. Weight in a distant band can pull a mark far out, and the centre too.", "Densities of states are of both spins, and are converged to about 5%, except beside narrow peaks and in dips. Those at the Fermi level are averaged over about 0.1 eV, so beside a steep edge they take in its tail.", "The rest of the states lies in shells that aren't named, such as most elements' outer s, or in no orbital, as between the atoms. Most metals' empty p shells aren't projected on, so their neighbours' counts and shares take in part of that weight."], "structure": {"cell": {"a": 3.09, "c": 13.103}, "sites": [["Nb", "1a", 0, 0, 0], ["Mo", "1a", 0, 0, 0.325], ["Mo", "1b", "1/3", "2/3", 0.4997], ["Mo", "1b", "1/3", "2/3", 0.8184], ["Ga", "1a", 0, 0, 0.6585], ["Ga", "1b", "1/3", "2/3", 0.1668], ["C", "1c", "2/3", "1/3", 0.4122], ["C", "1c", "2/3", "1/3", 0.9045]], "relaxed_in": "r²SCAN", "starting_structure": "a calculated one from the Open Quantum Materials Database"}, "values": {"filled_shells": {"Nb 4d": {"electrons_per_atom": 4.1, "centre_eV": -3.51, "lower_mark_eV": -8.2, "upper_mark_eV": -0.8}, "Mo 4d": {"electrons_per_atom": 5.1, "centre_eV": -3.53, "lower_mark_eV": -7.9, "upper_mark_eV": -0.6}, "Ga 4s": {"electrons_per_atom": 1.1, "centre_eV": -6.83, "lower_mark_eV": -9.3, "upper_mark_eV": -3.8}, "Ga 4p": {"electrons_per_atom": 2.1, "centre_eV": -3.51, "lower_mark_eV": -7.8, "upper_mark_eV": -1.4}, "C 2p": {"electrons_per_atom": 3.1, "centre_eV": -5.56, "lower_mark_eV": -6.9, "upper_mark_eV": -3.7}}, "states_at_the_fermi_level_per_eV_per_atom": 0.57, "mean_states_per_eV_per_atom_in_ranges_from_the_fermi_level": {"−1.5 to 0 eV": 0.41, "−0.3 to 0 eV": 0.46, "0 to 0.3 eV": 0.62, "0 to 1.5 eV": 0.7}, "shares_at_the_fermi_level_percent": {"Mo 4d": 61, "Nb 4d": 20, "Ga 4p": 8, "C 2p": 5, "Ga 4s": 3, "the rest": 2}, "states_at_the_fermi_level_per_eV_per_atom_of_its_element": {"Nb 4d": 0.89, "Mo 4d": 0.93, "Ga 4s": 0.074, "Ga 4p": 0.19, "C 2p": 0.12}}, "ground_state": {"method": "r²SCAN", "program": "our DFT code", "energy_above_hull_meV_per_atom": 51, "magnetic_order": "none"}, "notes_on_the_results": {"notes": ["Within 1.5 eV of the Fermi level the density of states, per eV and atom and averaged over about 0.1 eV, is highest (1.12) at +1.10 eV. It stays above half of that from −0.03 to +1.38 eV. Within 1.5 eV of the Fermi level it is lowest (0.30) at −1.40 eV."]}, "run_times": {"this_property": ["Our DFT code, r²SCAN single point with density of states (8 atoms, 507 k-points, 2,880-point k-mesh for the density of states): 22 s on 16 vCPUs (AMD EPYC)."]}}